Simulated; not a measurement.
{"formula": "Ca2BiGaO6", "space_group": "P2_1/c", "property": "point defect", "of": {"defect": "Bi vacancy"}, "method": {"name": "r²SCAN supercell at one k-point, searched from several starting structures in PBEsol, corrected for its size, and set against HSE06's band edges", "program": "VASP 6.6.1, with our DFT code for the band edges and the permittivity, and pydefect 0.10.1 for the correction"}, "notes": ["Charges from +3 to −5 were calculated, in a supercell of 80 atoms whose images lie 11.0 Å apart. There, at one mean-value k-point, away from Γ, VASP relaxed 82 defect structures with PBEsol, and then, with r²SCAN, the best at each charge that the defect held. A relaxation stops, often at its first step in the second functional, once it is predicted to gain under 4 meV more in the first or 8 meV in the second, and that gain is counted. One that runs out of steps may have up to 50 meV left. The size correction (after Kumagai and Oba) uses a static permittivity of 17 to 24 by axis.", "Only the nearest neighbours are listed, so longer bonds may be left out.", "The remaining notes are on the crystal's structure and ground state.", "The gap in r²SCAN is typically 20 to 30% too narrow, by our tests."], "caution": "Some of these results are doubtful; see the notes after them.", "values": {"stable_charges": null, "transition_levels": null, "formation_energy_with_fermi_level_at_valence_band_top_eV": null, "formation_energy_with_fermi_level_in_mid_gap_eV": null}, "structure": {"cell": {"a": 5.487, "b": 5.65, "c": 9.539, "beta": 124.71}, "sites": [["Ca", "4e", 0.2663, 0.0554, 0.7512], ["Bi", "2a", 0, 0, 0], ["Ga", "2d", 0.5, 0, 0.5], ["O", "4e", 0.1553, 0.0369, 0.2575], ["O", "4e", 0.2585, 0.6955, 0.0529], ["O", "4e", 0.3626, 0.2083, 0.0536]], "relaxed_in": "r²SCAN", "starting_structure": "a calculated one from the Alexandria database"}, "ground_state": {"method": "r²SCAN", "program": "our DFT code", "energy_above_hull_meV_per_atom": 8, "magnetic_order": "none"}, "notes_on_the_results": {"notes": ["The band edges are HSE06's, by our DFT code, 2.7 eV apart. Aligned by the mean electrostatic potential, HSE06's valence-band top lies 0.78 eV below r²SCAN's, and its conduction-band bottom 0.08 eV above r²SCAN's, whose gap is 1.89 eV with the supercell's settings. These values leave out spin–orbit coupling, which widens the ground state's gap by 0.02 eV. Unless it is said below, a deep level stays put while those edges move, so its depth changes by that edge's shift.", "The defect's levels aren't settled, since at a charge of −3 a run didn't finish or didn't settle.", "The study goes on without counting those runs of the defect, so none of the numbers below is settled. As the Fermi level rises through the gap, the defect's charge goes from +3 to +2, then −1, then −5. (+3/+2) lies 1.18 eV above the valence-band top and 1.57 eV below the conduction-band bottom. (+2/−1) lies 1.90 eV above the valence-band top and 0.85 eV below the conduction-band bottom. It takes more than one electron at once (negative U), and there the charge +1 lies 0.34 eV higher and 0 lies 0.07 eV higher. (−1/−5) lies 2.50 eV above the valence-band top and 0.25 eV below the conduction-band bottom. It takes more than one electron at once (negative U), and there the charge −2 lies 0.01 eV higher, −3 lies 0.25 eV higher and −4 lies 0.18 eV higher.", "At a charge of −5, its 6 nearest O (at first 2.10 Å away) move about 0.15 Å outwards. At a charge of −1, one O atom nearby moves 1.7 Å, and then has 2 O at 1.47 Å. At a charge of +2, with one unpaired electron and 74% of the atoms' spin on two O, one O atom nearby moves 2.3 Å, into the empty site, and then has 1 O at 1.38 Å, while one other O atom moves 1.7 Å, and 5 atoms have between them formed 3 O–O bonds of 1.38 to 1.46 Å. At a charge of +3, one O atom nearby moves 1.7 Å, and then has 2 O at 1.36 to 1.41 Å, while one other O atom moves 1.7 Å, and 5 atoms have between them formed 3 O–O bonds of 1.34 to 1.41 Å.", "Formation energy, not settled: 3.80 eV with the Fermi level in mid-gap (−0.12 eV at the valence-band top and 3.02 eV at the conduction-band bottom), with a chemical potential, counted from the element at 0 K, of −2.96 eV for Bi, in equilibrium with solid Ca₄Bi₂O₉ (structure by analogy), solid Ca₂Bi₂O₇ (structure by analogy), solid CaGa₂O₄ from the Materials Project and solid Bi₂Ga₄O₉ from the Materials Project. By these energies the crystal can't form from O₂ at 1000 K and 1 bar (−1.10 eV for O), so, of the growths that its competing phases allow, the one that needs the least of that gas is taken, whether or not it is the best. Where the energy is below zero, the defect would form until it had moved the Fermi level. These energies put the crystal 8 meV per atom above its competing phases of other formulas, which is within the functional's error, so it is taken as level with them, which narrows the chemical potentials' range or fixes them.", "At a charge of +3 the defect can capture an electron from the conduction-band bottom, which frees 1.57 eV. Its luminescence isn't settled, since its levels aren't, so these numbers are only for information. The atoms then move, by 4.4 amu^½ Å in mass-weighted distance, and give 1.03 eV to phonons, so the emission peaks at 0.54 eV. Of that relaxation, 0.29 eV is the correction for the cell's size, mostly for the ions' polarisation beyond it. The motion and its forces are only those within the cell. By the forces that set off that motion, the phonons' mean energy is 47 meV, and so the Huang–Rhys factor is 22. That makes the band 0.52 eV wide at half its height in the cold, and 0.61 eV at 300 K. The two states' parabolas cross 0.07 eV up, which is the classical barrier to capture without light. Any error in HSE06's gap passes into these energies.", "At a charge of +3 and −3 at least one starting structure didn't settle, or rearranged the whole cell, and is left out. At a charge of −3 or above, the vacancy's holes can bond the anions around it in many ways. So further starting structures brought those anions together, or moved one towards the empty site. The most promising new structures, if any, were also relaxed in r²SCAN, and count where it finds them clearly lower. A still lower one isn't ruled out. That near the conduction-band bottom, and at so high a charge, (−1/−5) may not lie in the gap at all, given the error of the correction for the cell's size. At a charge of −5 the correction for the cell's size is 4.3 eV. It takes the charge as a point, and hasn't been tested here at so high a charge, so what rests on that state is less sure than usual."], "on_the_method": {"known_error": "This sort of defect wasn't checked systematically, but donors' levels deeper than 0.1 eV were 0.4 eV from measured ones on average, and anion vacancies' 0.6 eV; formation energies were 0.5 eV off for Schottky and Frenkel pairs, nearly all in halides, and a like calculation of neutral oxygen vacancies was 0.8 eV off."}}, "run_times": {"this_property": ["Our DFT code, r²SCAN single point (20 atoms, 36 k-points): 17 s on 4 vCPUs (Intel Xeon).", "Our DFT code, HSE06 single point with band energies (20 atoms, 40 k-points, bands at 3 k-points): 2.1 min on 16 vCPUs (Intel Xeon).", "Our DFT code, r²SCAN single point with band energies (20 atoms, 72 k-points, bands at 4 k-points): 31 s on 4 vCPUs (Intel Xeon).", "Our DFT code, r²SCAN DFPT Γ-point phonons, permittivity and Born charges with their ground state (20 atoms, 75 k-points, further k-points of its own for the field's response): 2.8 min on 16 vCPUs (Intel Xeon).", "pydefect, finite-size charge corrections, 91 runs: 2 to 5 s each on 4 vCPUs, summing to 4.0 min.", "Its runs, timed or not, include those on the perfect crystal, and any on an element, but not those behind its hull of competing phases."]}}